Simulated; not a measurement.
{"formula": "Ba3RhIn", "space_group": "Pm", "property": "relaxed structure and formation energy", "method": {"name": "r²SCAN", "program": "dft", "known_error": "On alloys and other crystals with few anions or none in our tests, it missed measured formation enthalpies by 0.05 eV per atom and volumes by 1.5% on average. Its competing phases and elements may have used any of our builds. Put on one zero, their energies agreed within 0.13 meV per atom in nine of ten, but about one magnetic run in fifty ended in another state."}, "notes": ["A learned potential took the relaxation's first steps, and DFT finished it. No distortion of lower symmetry was looked for, except any that an order of spins or orbitals brings, so the crystal may be unstable against one.", "The hull is built from a list of measured and predicted phases of these elements, in the same method. Most of those were relaxed by a learned potential and then loosely by DFT, which in a few left the potential's cell as it was.", "In our tests the cohesive energies of 22 transition metals missed by 0.4 eV per atom on average, and a compound carries its elements' errors in proportion.", "The states at the Fermi level are averaged over about 0.1 eV.", "A label such as Ba1 counts that element's sites, in the structure's order.", "The formation energy is relative to bcc Ba, fcc Rh and tetragonal In.", "Our list of phases has no other structure of this formula, so none was compared."], "caution": "Some of these results are doubtful; see the notes after them.", "values": {"formation_energy_eV_per_atom": -0.324, "energy_above_hull_meV_per_atom": 52, "cohesive_energy_eV_per_atom": 3.11, "band_gap_eV": 0.0, "states_at_fermi_level_per_eV_per_atom": 0.74, "unenhanced_sommerfeld_coefficient_mJ_per_K2_per_mol_of_atoms": 1.75, "density_g_per_cm3": 5.18, "volume_Å3_per_atom": 40.36, "magnetic_order": "ferromagnetic", "kind_of_order_is_decided_in_this_method": false, "net_moment_μB_per_formula_unit": 0.33, "dimensions_of_bonding": 3, "is_polar": true, "nearest_neighbours_Å": {"Rh–In": 2.72, "Ba–Rh": 2.78}, "neighbours": {"Ba1": "3 Rh (1 at 3.07 and 2 at 3.17 Å), 2 In at 3.63 Å and 1 Ba at 3.81 Å", "Ba2": "1 Rh at 3.03 Å and 2 In at 3.80 Å", "Ba3": "1 Rh at 2.93 Å, 2 In at 3.68 Å and 1 Ba at 3.81 Å", "Ba4 and Ba5": "1 Rh at 2.78 Å", "Ba6": "3 Rh (2 at 3.03 and 1 at 3.25 Å) and 1 In at 3.84 Å", "Rh1": "6 Ba at 2.78 to 3.07 Å [octahedron, uneven bonds, angles 81 to 101°]", "Rh2": "2 In at 2.72 and 2.73 Å and 4 Ba (1 at 2.78, 2 at 3.17 and 1 at 3.25 Å)", "In1": "1 Rh at 2.72 Å and 6 Ba at 3.68 to 3.84 Å", "In2": "1 Rh at 2.73 Å and 3 Ba (2 at 3.63 and 1 at 3.73 Å)"}, "lowest_mixture_of_other_formulas": [{"formula": "Ba3Rh", "space_group": "C2/m", "share_of_atoms": 0.48, "formation_energy_eV_per_atom": -0.224, "structure_is_by_analogy": true}, {"formula": "BaIn", "space_group": "Cmcm", "share_of_atoms": 0.32, "formation_energy_eV_per_atom": -0.579, "structure_is_from": "the Materials Project"}, {"formula": "Ba2Rh2In", "space_group": "C2/c", "share_of_atoms": 0.2, "formation_energy_eV_per_atom": -0.418, "structure_is_from": "OQMD"}], "energy_above_that_mixture_meV_per_atom": 52}, "structure": {"cell": {"a": 8.215, "b": 5.973, "c": 8.244, "beta": 93.85}, "sites": [["Ba", "1a", 0, 0, 0], ["Ba", "1a", 0.0965, 0, 0.5041], ["Ba", "1a", 0.4568, 0, 0.1187], ["Ba", "1a", 0.6269, 0, 0.5786], ["Ba", "1b", 0.3527, 0.5, 0.7776], ["Ba", "1b", 0.8284, 0.5, 0.2541], ["Rh", "1a", 0.7821, 0, 0.2887], ["Rh", "1b", 0.1296, 0.5, 0.0174], ["In", "1b", 0.2961, 0.5, 0.3141], ["In", "1b", 0.8982, 0.5, 0.7641]], "relaxed_in": "r²SCAN", "before_relaxation": {"source": "a calculated one from the Alexandria database", "space_group": "Pm", "cell": {"a": 8.127, "b": 5.957, "c": 8.483, "beta": 97.82}, "sites": [["Ba", "1a", 0, 0, 0], ["Ba", "1a", 0.1363, 0, 0.5214], ["Ba", "1a", 0.4555, 0, 0.1272], ["Ba", "1a", 0.6596, 0, 0.5797], ["Ba", "1b", 0.4162, 0.5, 0.7959], ["Ba", "1b", 0.8661, 0.5, 0.2651], ["Rh", "1a", 0.8091, 0, 0.2885], ["Rh", "1b", 0.1833, 0.5, 0.04], ["In", "1b", 0.3422, 0.5, 0.3469], ["In", "1b", 0.9589, 0.5, 0.7611]]}}, "notes_on_the_results": {"notes": ["The crystal's relaxation moved far from the starting structure.", "The magnetic order is undecided, since no order with opposed spins was tried. DFT often gives a metal weak moments that the real one lacks, so this one's may not be real."]}, "run_times": {"relaxation_and_ground_state": ["The learned potential PET-MAD, first guess at the structure, which DFT may not use (10 atoms): 12 s on 4 vCPUs (Intel Xeon).", "r²SCAN single point, 2 runs (10 atoms): 54 s (90 k-points, light settings) and 2.3 min (24 k-points, spin-polarised) on 4 vCPUs (Intel Xeon).", "r²SCAN single point, 2 runs (10 atoms, 90 k-points, spin-polarised, light settings): 18 to 59 s each on 16 vCPUs.", "r²SCAN relaxation, 4 runs (10 atoms): from 14 s (216 k-points, 2 steps) to 8.0 min (120 k-points, spin-polarised, 8 steps) on 16 vCPUs, summing to 9.7 min.", "r²SCAN single point with band energies (10 atoms, 216 k-points, bands at 176 k-points, spin-polarised): 84 s on 16 vCPUs (AMD EPYC).", "Together these used 3.5 vCPU-hours."]}}